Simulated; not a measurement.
{"property": "capture of carriers at a defect's level", "host": "monoclinic HfO₂", "formula": "HfO2", "space_group": "P2_1/c", "defect": "an interstitial Co", "symbol": "Co_i", "level": "(0/-1)", "series": ["Capture at the levels of Co_i in monoclinic HfO₂", "Capture at the (0/-1) level of Co_i in monoclinic HfO₂, alone and with a neighbouring defect", "Capture at the (0/-1) level of interstitials in monoclinic HfO₂", "Capture at the (0/-1) level of interstitial Co, in several hosts"], "method": "Every value is calculated by DFT, and not measured, in our plane-wave PAW DFT code. Each is under its method's name: the screened hybrid HSE06; DD-r²SCAN, which is r²SCAN with a share of 1/ε∞ = 0.22 of unscreened exact exchange; the middle-range hybrid HISS; or plain r²SCAN, whose gap is too narrow. The cell has 144 sites, on r²SCAN's lattice, with one mean-value k-point and smooth cutoffs centred on 510 eV (HSE06 and HISS) and 540 eV (DD-r²SCAN and r²SCAN). Each charge's start came from a search of many sites, shapes and spins in r²SCAN and HSE06. HSE06 relaxed those starts. To find two states that a downhill path joins, one charge's structure is then given the other charge and relaxed. Each method relaxed both states at those spins, and followed each along the line through the minima, with closed shells kept unpolarised. Lower electronic states were searched for at both minima's structures, and not at the other points. The points take a looser SCF tolerance than the default, which moved a test's energy by under 0.2 meV. Where the carrier leaves its orbital on the defect, the difference of the two curves is extended as a straight line. Levels have Kumagai and Oba's correction (Phys. Rev. B 89, 195205), and count from that method's own band edges. The ions beyond the cell are added, as a second vibration that a point charge displaces, to the relaxation energies, Huang–Rhys factors, light, barriers and cross-sections. Cross-sections follow Alkauskas, Yan and Van de Walle (Phys. Rev. B 90, 075202), on each method's anharmonic curves. All take HSE06's electron–phonon coupling with the bands within 26 meV of the edge, uncorrected for the cell's charge, and a point charge's Sommerfeld factor at HSE06's harmonic mean mass. That analysis is by our own code. There is no spin–orbit coupling, dispersion term, vibrational entropy or narrowing of the gap by vibrations.", "lab_check": {"result": "This kind missed most of the marks that were set before it was compared with measurements. Only its levels passed. The figures are HSE06's, mostly for Si, Ge and GaN, and no gate oxide or silicon nitride was checked.", "levels": "Passed in HSE06 and DD-r²SCAN, and missed in the other two. 55 of 57 were found, and missed by 0.13 eV on average (10% of the gap), and by up to 0.67. DD-r²SCAN's missed by 0.13, HISS's by 0.18 and r²SCAN's by 0.28. Differences within a host missed by 0.14 eV, which is 90% of their mean size, though those over 0.2 eV had the right sign in 93% of pairs. The only three in oxides (Ga₂O₃ and ZnO) were all about 0.4 eV too shallow (34 to 71% of their depth). HSE06's gaps of GaN and AlN are 8% too narrow, and the other hybrids' 5 to 16% too wide. Oxides' gaps may be further off.", "relaxation_energies": "Missed. 20 were too large by 0.17 eV on average (53% of the measured mean), as an offset and not a factor, and the other hybrids' were larger still. In GaN about 0.07 eV of that comes from how the measured ones are defined. Changes within a host were good to 28%, and those over 0.1 eV had the right sign in 96% of pairs. Ten phonon energies were 37% too low, largely as they leave out the ions beyond the cell.", "light": "Missed. All 16 energies were too low, by 0.45 eV on average (17%; DD-r²SCAN's missed by 12% and HISS's by 11%) and by up to 1.3 in ZnO, though changes over 0.2 eV within a host all had the right sign. Ten widths in GaN were within 11% on average, but their order was unreliable.", "cross_sections": "Missed badly. 30 of 44 got a value. The 16 that release under three times their relaxation energy were off by a median factor of 10, and by up to 10⁵. The other 14 were off by a median factor of about 6,000, and by up to 10¹⁰ or more, nearly all too low, as were all 7 at attractive centres.", "barriers": "Missed. The cross-sections' own had a value for only 11, which missed by 0.02 eV on average, or as much as their size. Of the 16 classical barriers on the curves, 8 were under 0.1 eV, and the rest were 0.12 to 2.3 eV. So a high barrier or a small cross-section here doesn't show that the real capture is slow."}, "known_error": "A random sample, of 69 levels of 25 defects, was repeated in HSE06 in a cell about twice as large, at one k-point. In gaps over 2 eV the levels moved by 0.3% of the gap on average, the relaxation energies by 1.5% of their mean and the barriers by 5% of theirs. In narrower gaps those were 1.3%, 7% and 27%, the last mostly in a few cases. Cross-sections typically moved under twofold, but at worst by over 10⁵ (in Ge). By the later, fuller set of those repeats, about one in nine distances between the minima, and one in seven Huang–Rhys factors, moved by 10% or more. Searching 26 crossings in all coordinates changed their barriers by about 20% of their mean, and lowered 5 by over 0.1 eV. In a small cell, VASP's HSE06 repeated 172 sums of the two relaxation energies to 0.3% of their mean in the wider gaps, and to 0.5% in the narrower. In one more it ended in another electronic state, and was 55% higher. A barrier that rests on an extended curve is rough. Searching 47 defects again, with three times the random moves, found a state that was over 0.1 eV lower at 5 of their 154 stable charges (3%), all in oxides.", "definitions": "Q is the mass-weighted distance along the straight line from the higher charge's minimum (x = 0) to the lower's (x = 1). A charge's relaxation energy is its energy at the other's structure above its own minimum. Its phonon energy is from the cell's curvature along Q about that minimum, and its Huang–Rhys factor counts the phonons in its relaxation. A barrier on the curves is the least classical energy at which the two states meet, with the carrier at its band's edge. Tunnelling or a crossing off the line can make a real activation energy far lower, and a repulsive centre's field adds to it. Marcus's is (released − λ)²/4λ, for the mean relaxation energy λ, where the two are within twofold. A capture is inverted if it releases more than the final charge's relaxation energy. Light's energies are vertical ones, between the level and that band's edge. They're given where they lie in the gap and both charges keep the carrier on the defect, and don't show that it glows. A width is at half height, for a Gaussian. It takes one vibration along the line for all those in the cell, and so is narrower than they would give wherever soft and stiff ones both take part. A cross-section is for direct capture by many phonons alone, into one final structure, and is the coefficient over √(3kT/m), with the density-of-states mass. It leaves out capture through excited or hydrogen-like states, other vibrations, Auger capture and light, so a real one can be far larger. The carrier is taken to be in its band, though many oxides trap holes by themselves. A host's atom between the sites, with an empty site beside it, has sometimes just swung aside by about 1 Å, with its bonds whole. A small v is a vacancy.", "notes_with_values_in_HSE06_unless_they_name_another_method": ["In this host HSE06 traps a hole with no defect, about 0.11 eV from its band's edge. So a defect binds one only by as much as its level is deeper than that.", "Some of these results are doubtful; see the notes after them."], "band_gap_eV": {"HSE06": 5.72, "DD-r²SCAN": 6.58, "HISS": 6.58, "r²SCAN": 4.59}, "level_above_valence_band_eV": {"HSE06": 5.13, "DD-r²SCAN": 5.83, "HISS": 6.03, "r²SCAN": 3.94}, "distance_between_the_minima_u½Å": {"HSE06": 2.75, "DD-r²SCAN": 3.07, "HISS": 2.8, "r²SCAN": 2.71}, "longest_move_of_an_atom_Å": {"HSE06": 0.18, "DD-r²SCAN": 0.17, "HISS": 0.2, "r²SCAN": 0.15}, "part_of_each_relaxation_energy_from_ions_beyond_the_cell_eV": 0.28, "states": [{"charge": 0, "net_spin_μB": 1, "structure_in_HSE06": "One Co lies between the sites, with 4 O at 1.92 to 2.15 Å and 5 Hf at 2.60 to 2.75 Å.", "relaxation_energy_eV": {"HSE06": 0.95, "DD-r²SCAN": 0.94, "HISS": 1.03, "r²SCAN": 0.88}, "phonon_energy_meV": {"HSE06": 27, "DD-r²SCAN": 24, "HISS": 28, "r²SCAN": 26}, "Huang_Rhys_factor": {"HSE06": 28.0, "DD-r²SCAN": 30.0, "HISS": 30.0, "r²SCAN": 26.0}}, {"charge": -1, "net_spin_μB": 0, "structure_in_HSE06": "One Co lies between the sites, with 4 O at 1.88 to 2.29 Å and 5 Hf at 2.55 to 2.66 Å.", "relaxation_energy_eV": {"HSE06": 0.96, "DD-r²SCAN": 0.89, "HISS": 1.06, "r²SCAN": 0.86}, "phonon_energy_meV": {"HSE06": 28, "DD-r²SCAN": 24, "HISS": 29, "r²SCAN": 26}, "Huang_Rhys_factor": {"HSE06": 27.0, "DD-r²SCAN": 29.0, "HISS": 30.0, "r²SCAN": 25.0}}], "electron_capture": {"reaction": "Co_i(0) + e⁻ → Co_i(-1)", "centre": "neutral", "energy_released_eV": {"HSE06": 0.59, "DD-r²SCAN": 0.75, "HISS": 0.54, "r²SCAN": 0.64}, "barrier_on_the_curves_eV": {"HSE06": 0.04, "DD-r²SCAN": 0.01, "HISS": 0.06, "r²SCAN": 0.01}, "Marcus's_barrier_eV": {"HSE06": 0.03, "DD-r²SCAN": 0.01, "HISS": 0.06, "r²SCAN": 0.01}, "absorbed_light_that_frees_the_carrier_eV": {"HSE06": 1.54, "DD-r²SCAN": 1.69, "HISS": 1.57, "r²SCAN": 1.52}, "direct_multiphonon_cross_section_at_300_K_cm²": {"HSE06": 2.9e-16, "DD-r²SCAN": 1.2e-15, "HISS": 1e-16, "r²SCAN": 7e-16}, "its_range_among_the_hybrids_in_decades": 1.1, "in_HSE06": {"coupling_eV_per_u½Å": 0.0076, "coupling_taken_at": "Co_i(-1)", "Sommerfeld_factor_at_300_K": 1.0, "coefficient_at_300_K_cm³_per_s": 2.7e-09, "cross_section_cm²": {"150 K": 3.4e-16, "450 K": 2.6e-16}, "its_activation_energy_near_300_K_eV": -0.01}}, "hole_capture": {"reaction": "Co_i(-1) + h⁺ → Co_i(0)", "centre": "attractive", "energy_released_eV": {"HSE06": 5.13, "DD-r²SCAN": 5.83, "HISS": 6.03, "r²SCAN": 3.94}, "barrier_rests_on_an_extended_curve_in": "HSE06, DD-r²SCAN, HISS and r²SCAN", "barrier_on_the_curves_eV": {"HSE06": "over 2.5", "DD-r²SCAN": "over 2.5", "HISS": "over 2.5", "r²SCAN": "over 2.5"}, "Marcus's_barrier_eV": {"HSE06": "over 2.5", "DD-r²SCAN": "over 2.5", "HISS": "over 2.5", "r²SCAN": "over 2.5"}, "emitted_light_eV": {"HSE06": 4.18, "DD-r²SCAN": 4.9, "HISS": 5.0, "r²SCAN": 3.06}, "its_width_at_0_K_eV": {"HSE06": 0.48, "DD-r²SCAN": 0.47, "HISS": 0.5, "r²SCAN": 0.46}, "doubts_on_the_cross_section": "In HSE06 the capture releases over three times its relaxation energy, where one vibration gives far too little, and other routes usually take over. The coupling along the line is very weak, as it is where symmetry forbids it, so other vibrations, or a band just past the edge, may carry the capture. An attractive centre often captures much faster through its hydrogen-like states.", "direct_multiphonon_cross_section_at_300_K_cm²": {"HSE06": "under 1e-24", "DD-r²SCAN": "under 1e-24", "HISS": "under 1e-24", "r²SCAN": "under 1e-24"}, "in_HSE06": {"coupling_eV_per_u½Å": 0.0004, "coupling_taken_at": "Co_i(-1)", "Sommerfeld_factor_at_300_K": 15.0}}, "agreement_between_methods": {"the_level_lies": {"in the gap's upper half": "HSE06, DD-r²SCAN, HISS and r²SCAN"}, "the_lower_barrier_on_the_curves_is": {"the electron's": "HSE06, DD-r²SCAN, HISS and r²SCAN"}, "the_electron's_capture_is": {"not inverted": "HSE06, DD-r²SCAN, HISS and r²SCAN"}, "the_hole's_capture_is": {"inverted": "HSE06, DD-r²SCAN, HISS and r²SCAN"}, "range_of_λ_among_the_hybrids_as_percent_of_its_mean": 13}, "atoms_in_HSE06": {"orbital_that_takes_the_carrier": "By Löwdin's projections at x = 0.5 and one k-point, which can make like atoms differ, it has 86% on Co1 (mostly d), and 0% on the half of the atoms that is furthest from the defect.", "bonds_and_near_distances_that_change_most_Å_from_0_to_-1": ["O4–Co1 2.154 → 2.293", "O4–Hf6 2.289 → 2.163", "Hf2–Co1 2.651 → 2.549", "Hf5–Co1 2.750 → 2.662", "Hf2–O7 2.151 → 2.227", "Hf4–Co1 2.706 → 2.632"], "columns": "atom | place at x = 0, in Å from the defect's middle | move to x = 1, in Å | moments at x = 0 and 1, in μB | Bader charges likewise", "nearest_atoms": ["Co1 | 0.00 0.00 0.00 | 0.03 -0.04 0.01 | 1.42 0.00 | 0.39 -0.02", "O1 | -0.89 -1.36 1.03 | 0.02 0.01 -0.01 | -0.01 0.00 | -1.33 -1.33", "O2 | 1.48 0.89 -0.97 | -0.03 0.00 0.05 | -0.01 0.00 | -1.39 -1.39", "O3 | -1.39 1.46 0.05 | 0.03 -0.02 -0.02 | 0.02 0.00 | -1.36 -1.35", "O4 | 1.02 0.97 1.62 | 0.06 0.07 0.11 | 0.03 0.00 | -1.41 -1.40", "Hf1 | 0.43 2.55 0.26 | 0.01 -0.04 0.02 | -0.02 0.00 | 2.70 2.69", "Hf2 | 0.91 -0.64 -2.41 | -0.09 0.01 0.07 | -0.05 0.00 | 2.68 2.61", "Hf3 | -2.57 -0.16 0.73 | 0.05 0.00 -0.04 | -0.02 0.00 | 2.70 2.68", "Hf4 | 2.62 -0.21 0.66 | -0.05 -0.01 0.02 | -0.10 0.00 | 2.67 2.63", "Hf5 | 0.48 -2.70 0.18 | 0.01 0.04 -0.04 | -0.14 0.00 | 2.65 2.60", "O5 | -0.86 0.47 -2.59 | -0.01 0.06 -0.09 | 0.01 0.00 | -1.37 -1.37", "O6 | -0.27 -2.17 -1.72 | 0.05 -0.13 -0.10 | -0.01 0.00 | -1.36 -1.36", "Hf6 | 2.22 2.00 3.29 | 0.00 0.00 0.02 | 0.01 0.00 | 2.77 2.76", "O7 | 2.46 -1.74 -3.41 | -0.02 0.01 0.01 | 0.00 0.00 | -1.41 -1.41"]}, "curves_in_HSE06": {"columns": "x | Q in u½Å | the cell's energy in eV above its own minimum, of Co_i(0) | of Co_i(-1). Brackets mark a point that the curve leaves out, as one charge's electrons are changing their state there or before it, and a dash one that wasn't obtained.", "points": ["-1.98 | -5.43 | 2.601 | –", "-1.45 | -4.00 | 1.402 | (3.586)", "-0.95 | -2.62 | 0.601 | 2.408", "-0.46 | -1.27 | 0.140 | 1.393", "0.00 | 0.00 | 0.000 | 0.672", "0.25 | 0.69 | 0.041 | 0.383", "0.50 | 1.37 | 0.166 | 0.173", "0.75 | 2.06 | 0.374 | 0.044", "1.00 | 2.75 | 0.667 | 0.000", "1.45 | 3.98 | 1.412 | 0.146", "1.90 | 5.24 | 2.463 | 0.609", "2.36 | 6.49 | (3.808) | 1.410", "2.83 | 7.77 | – | 2.612"]}, "host_crystal": {"primitive_cell_Å": ["5.1136 0.0000 -0.0068", "0.0000 5.1816 0.0000", "-0.8647 0.0000 5.2237"], "supercell_matrix": [[-1, 2, -1], [1, 2, 1], [2, -1, -1]], "nearest_image_Å": 12.4, "means_over_directions_in_r²SCAN": {"optical_permittivity": 4.55, "static_permittivity": 17.6, "mean_longitudinal_optical_phonon_meV": 83}, "masses_of_one_band_and_valley_in_HSE06": {"electron": {"density_of_states": 1.6, "harmonic_mean": 1.3}, "hole": {"density_of_states": 3.1, "harmonic_mean": 2.7}}}, "notes_on_the_results": {"notes_with_values_in_HSE06_unless_they_name_another_method": ["At the other charge's structure Co_i(-1) has a lower electronic state than the one whose values are given: by 0.08 eV in HSE06 (net spin 0 μB) and 0.15 eV in HISS (net spin 0 μB)."]}, "run_times": ["HSE06 relaxation and search for lower electronic states in our DFT code, 3 runs (145 atoms): 47 to 68 s each on one H200.", "HSE06 in our DFT code: both charges' relaxations, the points of both curves, and the searches for lower electronic states (145 atoms): 379 s on one H200.", "HSE06 relaxation of the perfect supercell, and band edges in the primitive cell, in our DFT code (144 atoms): 19 s on one H200.", "HSE06 electron–phonon couplings with the band edges in our DFT code (145 atoms): 68 s on one H200.", "DD-r²SCAN in our DFT code: both charges' relaxations, the points of both curves, and the searches for lower electronic states (145 atoms): 635 s on one H200.", "DD-r²SCAN relaxation of the perfect supercell, and band edges in the primitive cell, in our DFT code (144 atoms): 17 s on one H200.", "HISS in our DFT code: both charges' relaxations, the points of both curves, and the searches for lower electronic states (145 atoms): 508 s on one H200.", "HISS relaxation of the perfect supercell, and band edges in the primitive cell, in our DFT code (144 atoms): 49 s on one H200.", "r²SCAN in our DFT code: both charges' relaxations, the points of both curves, and the searches for lower electronic states (145 atoms): 2,108 s on 32 vCPUs (Intel Xeon).", "r²SCAN relaxation of the perfect supercell, and band edges in the primitive cell, in our DFT code (144 atoms): 20 s on 32 vCPUs (AMD EPYC)."]}